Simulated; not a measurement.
{"title": "Ligand's removal by a hydrogen atom, on α-cristobalite SiO₂(101) with 4.9 single silanols per nm²: first SiH₂(NEt₂)₂ binds at O–H and loses NEt₂ as HNEt₂; and in this step an H atom takes the grafted group's NEt₂, as HNEt₂", "sort": "ligand's removal by a hydrogen atom", "process": "Steps of this sort occur in a plasma's half-cycle of atomic layer deposition. These molecules and this surface are one of many combinations that were calculated for comparison, and need not be a working process.", "equation": "O–SiH₂(NEt₂)* + H → O–SiH₂* + HNEt₂", "notation": "A star marks what is bound to the surface. The atoms before a grafted atom count the surface's hydrogens that its ligands have taken, and it may be bonded to more. NEt₂ is diethylamido.", "surface": "α-cristobalite SiO₂(101) with 4.9 single silanols per nm², carrying the product of O–H* + SiH₂(NEt₂)₂ → O–SiH₂(NEt₂)* + HNEt₂. Its Si atom is bonded to one O of the face's own", "molecules": ["SiH₂(NEt₂)₂, bis(diethylamino)silane (BDEAS)", "H, hydrogen atom", "HNEt₂, diethylamine"], "series": [{"series": "on several surfaces: first SiH₂(NEt₂)₂ binds at X–H and loses NEt₂ as HNEt₂; and in this step an H atom takes the grafted group's NEt₂, as HNEt₂", "what_changes": "the surface", "here": "α-cristobalite SiO₂(101) with 4.9 single silanols per nm²"}, {"series": "on α-cristobalite SiO₂(101) with 4.9 single silanols per nm²: first SiH₂L₂ binds at O–H and loses L as HL; and in this step an H atom takes the grafted group's L, as HL", "what_changes": "the ligand L", "here": "NEt₂"}], "method": {"slab": "The slab was cut from the bulk crystal, with two sheets of tetrahedra. Its lowest layers are held at the bulk's places, and their cut bonds are capped with H. Its top was annealed with the learned potential PET-MAD-S 1.6, and r²SCAN+rVV10 then chose among several forms. The cell has r²SCAN+rVV10's own lattice constants. For this record DFT relaxed all but the 40 held atoms of the slab's 129 (Si₃₃C₄H₂₇NO₆₄), in a periodic cell of 12.86 by 12.86 Å at 99° (1.63 nm²) that is 25 Å high.", "dft": "Plane-wave PAW DFT in our DFT code, with a cutoff of 540 eV (around which the plane waves fade out), the Γ point alone, Gaussian smearing of 0.01 eV and a dipole correction. Each gas is one molecule in a box, at the same cutoff. Structures were converged on r²SCAN+rVV10's own forces, to 0.03 eV/Å unless a doubt says otherwise, by our optimiser, in which a learned potential only chooses the next point. Each energy is then a single point with a search for lower electronic states, magnetic ones included. The values in HSE06-D3(BJ), rev-vdW-DF2, RPBE and ωB97M-V are such single points on r²SCAN+rVV10's structures, and not those methods' own minima or saddles. RPBE has no dispersion term, so can put a state that dispersion binds, as it does a large adsorbed molecule, far too high.", "search": "Paths were searched with the potential PET-MAD (PET-MAD-S 1.6, learned from r²SCAN without spin), with D3(BJ) added. From 1 choice of reacting atoms it relaxed 160 poses with the bonds half made, tried to climb from 12 of them to saddles, and drove the bonds from 52 other starts, and found 0 paths. A path, or another reaction altogether, may exist.", "zero_point_terms": "They are harmonic, from the vibrations of 20 atoms at and around the reacting bonds, with all the others held. Each is for r²SCAN+rVV10's own states, and needn't suit a method whose value is between others.", "warnings": "The optimiser's points go through the program's interface for dynamics, which can warn of a trajectory's energy whenever the search jumps to an unrelated structure. A real change of electronic state at a given structure shows against its single point, and is then listed as a doubt."}, "known_errors": ["This sort of step hasn't been checked against measurements. Where 17 of our saddles' energies from the gas were set against experiments, mostly for small molecules on silicon and metals, r²SCAN+rVV10 was off by 0.38 eV on average (70% of their mean size), and too low in 16. On the same structures the error was 0.30 eV (55%) in rev-vdW-DF2, 0.28 eV (51%) in RPBE.", "In 97 random steps of this kind, searched with one potential, a second search with twice the tries found a path more than 0.1 eV lower, or one with no barrier, in 16, where barriers averaged 0.9 eV. Three slower ones hadn't ended, and neither search can find a mechanism that wasn't among its routes.", "On our structures, mostly of non-metals, VASP's single points repeated 133 of r²SCAN+rVV10's barriers to 0.008 eV on average (1% of their mean size), and 159 reaction energies to 0.012 eV (1%). A finer k-mesh moved such values by under 0.01 eV on average (under 1%), and by 0.17 eV at most.", "Energies are electronic ones, extrapolated to no smearing, with no zero-point, thermal or entropy terms and no spin–orbit coupling. They hold for this slab and coverage, and the slab's size wasn't varied for this case."], "reacting_bonds": {"where_the_product's_search_began": "at the ligand's N", "bonds_to_form": ["H130–N117"], "bonds_free_to_break_or_stay": ["Si112–N117"]}, "outcome": "No path for this step was found, so the barrier is unknown. One search ended thus: “The search with the potential found no path.” The product is the lowest that a separate search with the potential found, relaxed by DFT.", "values": [{"quantity": "barrier", "definition": "No path was found.", "eV": null}, {"quantity": "reaction energy", "definition": "The energy of the products apart less that of the reactants apart. It's negative where the step releases energy.", "eV": {"r²SCAN+rVV10": 0.29, "HSE06-D3(BJ)": 0.29, "rev-vdW-DF2": 0.15, "RPBE": -0.58, "ωB97M-V": 0.45}, "agreement": "The slab's 4 methods with dispersion agree on the sign, and span 0.30 eV, or 103% of r²SCAN+rVV10's value. RPBE, without dispersion, has the opposite sign to r²SCAN+rVV10.", "zero_point_term_to_add_eV": {"r²SCAN+rVV10": 0.17}}], "states": {"about": "All of these are r²SCAN+rVV10's, unless a key names another method. An atom's number is its place in the cell, and a bonded neighbour is any atom within about 1.3 times the sum of the covalent radii, which at a saddle can be a mere contact. Stiff vibrations are the harmonic ones above 1300 cm⁻¹, of the atoms around the reacting bonds alone. Atoms' moments are Hirshfeld's. A slab's gap and edges are those of the whole thin slab at its k-points, surface states and underside included, so they aren't the material's own. Where a molecule has no bound empty level, its LUMO is a state of its box. The dipole is the whole cell's, and is positive where its positive end is on top.", "in_order": [{"state": "the surface before the step", "is": "a minimum", "lengths_Å": {"Si112–N117": 1.75}, "bonded_neighbours_Å": {"Si112": "H114 1.48, H113 1.48, O105 1.63, N117 1.75", "N117": "C118 1.48, C116 1.48, Si112 1.75"}, "bader_charges_e": {"Si112": 3.05, "N117": -1.5}, "gap_eV": {"r²SCAN+rVV10": 5.18, "HSE06-D3(BJ)": 6.03}, "band_edges_from_the_vacuum_eV": {"r²SCAN+rVV10": {"highest_filled": -6.23, "lowest_empty": -1.04}, "HSE06-D3(BJ)": {"highest_filled": -6.9, "lowest_empty": -0.87}}, "dipole_e_Å": 0.4}, {"state": "the arriving gas", "is": "an atom of H", "bonded_neighbours_Å": {"H130": "none"}, "bader_charges_e": {"H130": 0.0}, "moments_muB": {"molecule": 1.0, "H130": 1.0}}, {"state": "the surface after the step", "is": "a minimum", "stiff_vibrations_per_cm": [2167, 2226], "bonded_neighbours_Å": {"Si112": "H113 1.48, H114 1.49, O105 1.63"}, "bader_charges_e": {"Si112": 2.25}, "moments_muB": {"cell": 1.0, "Si112": 0.67}, "gap_eV": {"r²SCAN+rVV10": 2.49, "HSE06-D3(BJ)": 2.95}, "band_edges_from_the_vacuum_eV": {"r²SCAN+rVV10": {"highest_filled": -5.7, "lowest_empty": -3.21}, "HSE06-D3(BJ)": {"highest_filled": -6.1, "lowest_empty": -3.15}}, "dipole_e_Å": 0.05}, {"state": "the leaving gas", "is": "a molecule of C₄H₁₁N", "lengths_Å": {"H130–N117": 1.02}, "bonded_neighbours_Å": {"N117": "H130 1.02, C118 1.45, C116 1.46", "H130": "N117 1.02"}, "bader_charges_e": {"N117": -1.04, "H130": 0.33}, "homo_lumo_gap_eV": {"r²SCAN+rVV10": 5.15, "HSE06-D3(BJ)": 5.58}}]}, "structures": {"about": "Positions in Å of the reacting groups and the atoms that hold them, with the vacuum along +z. The slab is periodic in its plane, so two bonded atoms may be printed a cell apart. The minima and saddles are r²SCAN+rVV10's.", "the surface before the step": "O105 4.85 11.62 14.22; Si112 4.23 11.90 15.70; H113 5.25 11.46 16.68; H114 3.86 13.32 15.88; C115 1.65 8.72 15.85; C116 2.94 9.52 15.94; N117 2.75 10.99 15.89; C118 1.78 11.52 16.87; C119 2.15 11.28 18.33; H120 1.04 9.03 15.00; H121 1.05 8.82 16.76; H122 1.89 7.67 15.72; H123 3.49 9.24 16.85; H124 3.59 9.26 15.09; H125 1.69 12.60 16.69; H126 0.80 11.09 16.65; H127 2.21 10.21 18.55; H128 3.11 11.73 18.57; H129 1.39 11.71 18.98", "the surface after the step": "O105 4.97 11.62 14.23; Si112 4.22 11.03 15.55; H113 5.09 10.03 16.21; H114 3.88 12.15 16.47"}, "run_times": ["search for the lowest product with the learned potential PET-MAD and D3(BJ), 2 runs (130 to 145 atoms): 371 to 860 s each on 16 vCPUs (AMD EPYC).", "first guesses at the step's saddles with the learned potential PET-MAD and D3(BJ) (145 atoms): 593 s on 16 vCPUs (AMD EPYC).", "relaxations with a learned potential, and not DFT (129 atoms): 47 s on one shared H100.", "checks of the proposed structures with the learned potential PET-MAD and D3(BJ) (145 atoms): 103 s on 8 vCPUs (AMD EPYC).", "r²SCAN+rVV10 relaxation in our DFT code, with the learned potential PET-MAD choosing the steps, 7 runs (112 to 129 atoms): 32 to 1,373 s each on 16 vCPUs (AMD EPYC, AMD EPYC 9755, Intel Xeon).", "r²SCAN+rVV10 single point in our DFT code, with a search for lower electronic states, 7 runs (112 to 129 atoms): 43 to 263 s each on 16 vCPUs (AMD EPYC, AMD EPYC 9755, Intel Xeon).", "r²SCAN+rVV10 relaxation of a molecule in our DFT code, with the learned potential PET-MAD choosing the steps (33 atoms): 34 s on 16 vCPUs (AMD EPYC).", "r²SCAN+rVV10 single point of a molecule in our DFT code, with a search for lower electronic states (33 atoms): 33 s on 16 vCPUs (AMD EPYC).", "search for the step's paths with the learned potential PET-MAD and D3(BJ) (130 atoms): 9,463 s on 16 vCPUs (AMD EPYC).", "r²SCAN+rVV10 relaxation of a molecule in our DFT code, with the learned potential PET-MAD choosing the steps, 3 runs (1 to 16 atoms): 27 to 58 s each on 8 vCPUs (AMD EPYC, AMD EPYC 9755).", "r²SCAN+rVV10 single point of a molecule in our DFT code, with a search for lower electronic states, 3 runs (1 to 16 atoms): 27 to 77 s each on 8 vCPUs (AMD EPYC, AMD EPYC 9755).", "rev-vdW-DF2 single point of a molecule in our DFT code, with a search for lower electronic states, 2 runs (1 to 16 atoms): 17 to 65 s each on 8 vCPUs (AMD EPYC, Intel Xeon).", "RPBE single point of a molecule in our DFT code, with a search for lower electronic states, 2 runs (1 to 16 atoms): 10 to 16 s each on 8 vCPUs (AMD EPYC, Intel Xeon).", "HSE06-D3(BJ) single point of a molecule in our DFT code, with a search for lower electronic states, 2 runs (1 to 16 atoms): 9 to 86 s each on 8 vCPUs (AMD EPYC, Intel Xeon).", "ωB97M-V single point of a molecule in our DFT code, with a search for lower electronic states, 2 runs (1 to 16 atoms): 31 to 150 s each on 8 vCPUs (AMD EPYC, Intel Xeon).", "rev-vdW-DF2 single point in our DFT code, with a search for lower electronic states, 2 runs (114 to 129 atoms): 55 to 133 s each on 16 vCPUs (AMD EPYC, Intel Xeon).", "RPBE single point in our DFT code, with a search for lower electronic states, 2 runs (114 to 129 atoms): 43 to 58 s each on 16 vCPUs (AMD EPYC, Intel Xeon).", "HSE06-D3(BJ) single point in our DFT code, with a search for lower electronic states, 2 runs (114 to 129 atoms): 176 to 326 s each on 16 vCPUs (AMD EPYC, Intel Xeon).", "ωB97M-V single point in our DFT code, with a search for lower electronic states, 2 runs (114 to 129 atoms): 585 to 759 s each on 16 vCPUs (AMD EPYC, Intel Xeon).", "r²SCAN+rVV10 force constants by finite differences in our DFT code, 2 runs (114 to 129 atoms): 342 to 1,224 s each on 16 vCPUs (AMD EPYC, Intel Xeon).", "r²SCAN+rVV10 force constants by finite differences in our DFT code, 2 runs (1 to 16 atoms): 34 to 456 s each on 8 vCPUs (AMD EPYC, Intel Xeon).", "r²SCAN+rVV10 search for saddles and their ends in our DFT code, with the learned potential PET-MAD choosing the steps (130 atoms): 5,120 s on 16 vCPUs (AMD EPYC)."]}